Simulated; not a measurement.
{"formula": "C10H18N2O5", "space_group": "P2_1", "property": "Bader charges", "method": {"name": "r²SCAN+rVV10, with Bader's analysis of the density", "program": "our DFT code", "known_error": "In our tests on over 100 crystals, our DFT code's and VASP's mean charges of an element differed by 0.01 e in the median, and by about 0.3 e at most, in perchlorates, where our DFT code's match a calculation with all the electrons."}, "notes": ["Sites are numbered by element in the order of the structure's list, and are given only where an element's atoms differ by 0.05 e or more.", "A Bader charge is not an oxidation state: in a salt it's usually smaller, and in an alloy it also counts how the atoms share the space.", "Our own script averages the atoms' charges, and gives any maximum of the density on a bond between two like atoms of a non-metal or metalloid to those atoms.", "The remaining notes are on the crystal's structure and ground state.", "In a crystal of molecules, the gap in r²SCAN+rVV10 was typically 35 to 45% narrower than by G₀W₀ in our tests."], "values": {"mean_charges_e": {"C": 0.56, "H": 0.17, "O": -1.26, "N": -1.23}, "charges_of_unlike_sites_e": {"C1": 0.29, "C2": 1.54, "C3": 0.03, "C4": -0.02, "C5": -0.02, "C6": 0.38, "C7": 1.67, "C8": 0.08, "C9": -0.04, "C10": 1.74, "H1": 0.09, "H2": 0.06, "H3": 0.01, "H4": 0.06, "H5": 0.04, "H6": 0.0, "H7": 0.5, "H8": 0.51, "H9": 0.49, "H10": 0.01, "H11": 0.04, "H12": 0.09, "H13": 0.03, "H14": 0.53, "H15": 0.0, "H16": 0.66, "H17": 0.01, "H18": 0.03, "O1": -1.24, "O2": -1.25, "O3": -1.25, "O4": -1.29, "O5": -1.28, "N1": -1.31, "N2": -1.16}, "mean_basin_volumes_Å3": {"C": 7.2, "H": 5.4, "O": 16.5, "N": 12.7}}, "structure": {"cell": {"a": 6.298, "b": 5.479, "c": 16.449, "beta": 97.9}, "sites": [["C", "2a", 0.0214, 0, 0.2062], ["C", "2a", 0.0393, 0.2629, 0.7544], ["C", "2a", 0.1408, 0.5747, 0.8674], ["C", "2a", 0.1762, 0.3863, 0.9358], ["C", "2a", 0.2221, 0.2483, 0.5257], ["C", "2a", 0.2576, 0.0596, 0.6671], ["C", "2a", 0.281, 0.4958, 0.0152], ["C", "2a", 0.3666, 0.1026, 0.5902], ["C", "2a", 0.4123, 0.7198, 0.3908], ["C", "2a", 0.4092, 0.9232, 0.7329], ["H", "2a", 0.0343, 0.1496, 0.2504], ["H", "2a", 0.0245, 0.3083, 0.9493], ["H", "2a", 0.0591, 0.1755, 0.516], ["H", "2a", 0.0859, 0.7469, 0.8907], ["H", "2a", 0.1197, 0.9397, 0.6497], ["H", "2a", 0.2132, 0.4387, 0.5449], ["H", "2a", 0.2473, 0.0164, 0.1229], ["H", "2a", 0.2778, 0.7778, 0.1856], ["H", "2a", 0.2597, 0.4412, 0.6963], ["H", "2a", 0.2852, 0.2457, 0.4671], ["H", "2a", 0.2922, 0.6153, 0.8451], ["H", "2a", 0.2734, 0.2323, 0.9203], ["H", "2a", 0.3052, 0.6094, 0.3477], ["H", "2a", 0.3568, 0.0579, 0.2203], ["H", "2a", 0.3392, 0.7376, 0.447], ["H", "2a", 0.4001, 0.4141, 0.1262], ["H", "2a", 0.3881, 0.919, 0.5663], ["H", "2a", 0.4229, 0.9028, 0.3652], ["O", "2a", 0.0399, 0.568, 0.2274], ["O", "2a", 0.3138, 0.7132, 0.0264], ["O", "2a", 0.3267, 0.3309, 0.074], ["O", "2a", 0.4517, 0.705, 0.7165], ["O", "2a", 0.4812, 0.0366, 0.797], ["N", "2a", 0.1769, 0.2818, 0.6993], ["N", "2a", 0.2385, 0.9605, 0.1818]], "relaxed_in": "r²SCAN+rVV10", "starting_structure": "a measured one from the Crystallography Open Database"}, "ground_state": {"method": "r²SCAN+rVV10", "program": "our DFT code", "energy_above_hull_meV_per_atom": 104, "magnetic_order": "none"}, "notes_on_the_results": {"notes": ["The remaining notes are on the crystal's structure and ground state.", "Its volume ends 5% smaller than in the measured structure from which it began. The calculation leaves out thermal and zero-point expansion."]}, "run_times": {"this_property": ["Our DFT code, r²SCAN+rVV10 single point with Bader charges (70 atoms, 80 k-points): 56 s on 16 vCPUs (Intel Xeon)."]}}